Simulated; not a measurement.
{"formula": "Rb4HI3", "space_group": "P2/c", "property": "electric field gradients and quadrupole couplings", "method": {"name": "r²SCAN+rVV10", "program": "dft", "known_error": "In our tests on 74 crystals, 83 quadrupole couplings of various elements lay typically 10% from the measured ones, and within 25% four times in five, though small ones can be far off."}, "notes": ["The gradients are for atoms at rest. Vzz is the tensor's principal value of largest size. A coupling is the size of eQVzz/h, for the isotope's tabulated quadrupole moment Q (Stone, IAEA, INDC(NDS)-0833, 2021). A site's number counts its element's sites in the structure's order.", "Spin–orbit coupling is left out, which can move the gradients at and beside I. In our tests it moved some heavy elements' by next to nothing, and Bi's in Bi₂Se₃ by over half.", "Our tests had no ²H.", "The remaining notes are on the crystal's structure and ground state.", "The gap in r²SCAN+rVV10 is typically 20 to 30% too narrow, by our tests."], "structure": {"cell": {"a": 8.697, "b": 10.043, "c": 8.595, "beta": 109.59}, "sites": [["Rb", "4g", 0.2175, 0.11, 0.0065], ["Rb", "4g", 0.2381, 0.3571, 0.4825], ["H", "2e", 0, 0.1126, 0.25], ["I", "2e", 0, 0.6258, 0.25], ["I", "2f", 0.5, 0.3746, 0.25], ["I", "2f", 0.5, 0.8778, 0.25]], "relaxed_in": "r²SCAN+rVV10", "starting_structure": "a calculated one from the Alexandria database"}, "values": {"sites": {"Rb1": {"Vzz_1e21_V_per_m2": -1.59, "asymmetry": 0.38, "isotope": "87Rb", "quadrupole_coupling_size_MHz": 5.15, "highest_NQR_line_MHz": 2.63}, "Rb2": {"Vzz_1e21_V_per_m2": 2.05, "asymmetry": 0.32, "isotope": "87Rb", "quadrupole_coupling_size_MHz": 6.61, "highest_NQR_line_MHz": 3.36}, "H": {"Vzz_1e21_V_per_m2": 0.011, "asymmetry": 0.13, "isotope": "2H", "quadrupole_coupling_size_MHz": 0.0008, "highest_NQR_line_MHz": 0.0006}, "I1": {"Vzz_1e21_V_per_m2": -3.26, "asymmetry": 0.45, "Vzz_axis": "at 56° to its shortest bond (to Rb)", "isotope": "127I", "quadrupole_coupling_size_MHz": 54.2, "highest_NQR_line_MHz": 15.7}, "I2": {"Vzz_1e21_V_per_m2": -3.55, "asymmetry": 0.37, "Vzz_axis": "at 28° to its shortest bond (to Rb)", "isotope": "127I", "quadrupole_coupling_size_MHz": 59.1, "highest_NQR_line_MHz": 17.3}, "I3": {"Vzz_1e21_V_per_m2": 3.88, "asymmetry": 0.67, "Vzz_axis": "along a", "isotope": "127I", "quadrupole_coupling_size_MHz": 64.5, "highest_NQR_line_MHz": 18.0}}}, "ground_state": {"method": "r²SCAN+rVV10", "program": "dft", "energy_above_hull_meV_per_atom": 43, "magnetic_order": "none"}, "notes_on_the_results": {"notes": ["By Löwdin's projections, I1's p orbital along the axis of Vzz holds 1.93 electrons, and the two across it 1.92 each on average; I2's p orbital along the axis of Vzz holds 1.92 electrons, and the two across it 1.92 each on average; I3's p orbital along the axis of Vzz holds 1.91 electrons, and the two across it 1.92 each on average. These counts move charge from anions to cations, so they compare only between sites with like neighbours, and to about 0.03 electron. In our tests an imbalance of under 0.2 electron followed the gradient poorly."]}, "run_times": {"this_property": ["r²SCAN+rVV10 single point with electric field gradients (16 atoms, 60 k-points): 7 s on 16 vCPUs (AMD EPYC).", "r²SCAN+rVV10 single point (16 atoms, 60 k-points): 20 s on 16 vCPUs (Intel Xeon).", "Together these used 7.2 vCPU-minutes."]}}